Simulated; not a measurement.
{"formula": "ZrO2", "space_group": "P2_1/c", "property": "a dopant's or impurity's charge states, levels and formation energy", "of": {"defect": "interstitial Ti"}, "series": ["Guests between the atoms in ZrO2 (P2_1/c)", "Ti between the atoms in different crystals"], "results": {"r²SCAN": {"method": {"name": "r²SCAN supercell at one k-point, searched from several starting structures in PBEsol, corrected for its size, and set against HSE06's band edges, with the energies of the states that are stable or nearly so from a larger supercell of 144 atoms", "program": "VASP 6.6.1 for the supercells and the alignment of the band edges, and our DFT code for the host's permittivities, gap in HSE06 and competing phases, with our own scripts for the search, the relaxations and the size correction", "known_error": "As it's run here, against 10 measured levels of interstitials (all in Si or Ge), this method was 0.08 eV off on average, or 7% of the gap (18% at worst), where guessing mid-gap is 27% off. Any that it didn't find in the gap (2) count as at its edge. That passed our mark. The tests of the method as it's run here weren't blind: the calculation, and our rules for which values count, were refined after results on those cases had been seen, though nothing was fitted to them. Formation energies were checked only for 8 interstitial 3d metals in Si, and were 0.43 eV (16%) from measured ones on average, and mostly too low.", "formation_energies": "They are VASP's, all lowered by 0.21 eV, which is our DFT code's difference from it on single points at a charge of +3, each with its own elements. That is because VASP's PAW files here are lighter. At a charge of −2 the shifted energy still lies about 0.11 eV below our DFT code's."}, "values": {"host_band_gap_in_HSE06_eV": 5.21, "stable_charges": [4, 3, 2, 1, 0, -1, -2], "transition_levels": [{"charges": "+4/+3", "above_valence_band_eV": 2.5, "below_conduction_band_eV": 2.71}, {"charges": "+3/+2", "above_valence_band_eV": 3.1, "below_conduction_band_eV": 2.11}, {"charges": "+2/+1", "above_valence_band_eV": 3.93, "below_conduction_band_eV": 1.27}, {"charges": "+1/0", "above_valence_band_eV": 4.45, "below_conduction_band_eV": 0.76}, {"charges": "0/-1", "above_valence_band_eV": 4.63, "below_conduction_band_eV": 0.58}, {"charges": "-1/-2", "above_valence_band_eV": 4.97, "below_conduction_band_eV": 0.24}], "formation_energy_with_fermi_level_at_valence_band_top_eV": {"+4": -10.98, "+3": -8.48, "+2": -5.38, "+1": -1.45, "0": 3.0, "-1": 7.63, "-2": 12.6}, "formation_energy_with_fermi_level_in_mid_gap_eV": -0.67, "growth_for_these_energies": {"favours_the_defect": "most", "chemical_potentials_from_elements_at_0_K_eV": {"Ti": -0.28}, "in_equilibrium_with": ["solid Ti₂O from the Materials Project", "solid ZrO (structure by analogy)"]}, "unpaired_electrons": {"+4": 0, "+3": 1, "+2": 0, "+1": 1, "0": null, "-1": 1, "-2": 0}}, "bader_charges": {"method": "Bader's partition of r²SCAN's density in our DFT code, on VASP's structures and spins, in units of e. They are usually much smaller than formal charges.", "by_the_cell's_charge": {"+4": {"guest": 2.2, "nearest_neighbours": [{"element": "O", "count": 5, "mean_charge": -1.28, "in_the_perfect_crystal": -1.33}]}, "+3": {"guest": 1.96, "nearest_neighbours": [{"element": "O", "count": 5, "mean_charge": -1.32, "in_the_perfect_crystal": -1.33}]}, "+2": {"guest": 1.71, "nearest_neighbours": [{"element": "O", "count": 4, "mean_charge": -1.33, "in_the_perfect_crystal": -1.32}]}, "+1": {"guest": 1.46, "nearest_neighbours": [{"element": "O", "count": 5, "mean_charge": -1.36, "in_the_perfect_crystal": -1.33}]}, "0": {"guest": 1.32, "nearest_neighbours": [{"element": "O", "count": 5, "mean_charge": -1.37, "in_the_perfect_crystal": -1.33}]}, "−1": {"guest": 1.24, "nearest_neighbours": [{"element": "O", "count": 5, "mean_charge": -1.37, "in_the_perfect_crystal": -1.33}]}, "−2": {"guest": 1.19, "nearest_neighbours": [{"element": "O", "count": 5, "mean_charge": -1.38, "in_the_perfect_crystal": -1.33}]}}}, "second_code": {"method": "Our DFT code repeated the stable states in r²SCAN as single points on VASP's structures and spins, with its own PAW files and its own energies of the elements. It then searched each for a lower electronic state, with the spin free and the atoms held. The structures, the band edges, any change in a larger supercell and any hydrogen-like estimate are taken from the first calculation, so those aren't checked.", "levels_above_valence_band": {"(+4/+3)": {"VASP_eV": 2.5, "dft_eV": 2.56, "difference_as_percent_of_the_gap": 1.1}, "(+3/+2)": {"VASP_eV": 3.1, "dft_eV": 3.16, "difference_as_percent_of_the_gap": 1.2}, "(+2/+1)": {"VASP_eV": 3.93, "dft_eV": 3.95, "difference_as_percent_of_the_gap": 0.3}, "(+1/0)": {"VASP_eV": 4.45, "dft_eV": 4.48, "difference_as_percent_of_the_gap": 0.5}, "(0/−1)": {"VASP_eV": 4.63, "dft_eV": 4.63, "difference_as_percent_of_the_gap": 0.0}, "(−1/−2)": {"VASP_eV": 4.97, "dft_eV": 4.97, "difference_as_percent_of_the_gap": 0.1}}, "formation_energy_from_the_elements_in_mid_gap": {"dft_eV": -0.95, "difference_as_percent": -27.8}, "search_by_charge": {"+4": "It found no state more than 0.05 eV lower.", "+3": "It found no state more than 0.05 eV lower.", "+2": "It found no state more than 0.05 eV lower.", "+1": "It found no state more than 0.05 eV lower.", "0": "It found no state more than 0.05 eV lower.", "−1": "It found no state more than 0.05 eV lower.", "−2": "It found no state more than 0.05 eV lower."}}, "g0w0": {"method": "Our DFT code ran G₀W₀ from r²SCAN, without spin–orbit coupling, on the host's own cell, with a k-mesh of 3×3×3, and on the defect's closed shells, with the supercell's 72 sites and one k-point. A closed shell's quasiparticle gives the level with the atoms held, and our own code corrects that for the cell's size, taking its charge as a point. VASP's energy of the relaxation that follows is added where an electron leaves, and subtracted where one arrives. A level that takes several electrons at once is the mean of its steps. These levels weren't converged in the cell's size or checked against measurements, and a d or f level can depend strongly on the functional from which G₀W₀ starts.", "host's_gap_eV": 5.5, "levels": {"(+4/+3)": {"r²SCAN's_level_as_percent_of_HSE06's_gap": 48, "G₀W₀'s_level_above_its_valence_band_eV": 2.54, "as_percent_of_its_gap": 46, "steps": [{"from_charge": 4, "to_charge": 3, "G₀W₀'s_level_with_the_atoms_held_eV": 3.45, "r²SCAN's_relaxation_energy_eV": 1.01, "change_in_a_larger_supercell_eV": 0.1}]}, "(+3/+2)": {"r²SCAN's_level_as_percent_of_HSE06's_gap": 59, "G₀W₀'s_level_above_its_valence_band_eV": 3.17, "as_percent_of_its_gap": 58, "steps": [{"from_charge": 2, "to_charge": 3, "G₀W₀'s_level_with_the_atoms_held_eV": 2.36, "r²SCAN's_relaxation_energy_eV": 0.78, "change_in_a_larger_supercell_eV": 0.03}]}, "(+2/+1)": {"r²SCAN's_level_as_percent_of_HSE06's_gap": 76, "G₀W₀'s_level_above_its_valence_band_eV": 4.08, "as_percent_of_its_gap": 74, "steps": [{"from_charge": 2, "to_charge": 1, "G₀W₀'s_level_with_the_atoms_held_eV": 4.79, "r²SCAN's_relaxation_energy_eV": 0.67, "change_in_a_larger_supercell_eV": -0.03}]}, "(+1/0)": {"r²SCAN's_level_as_percent_of_HSE06's_gap": 85, "G₀W₀'s_level_above_its_valence_band_eV": 4.54, "as_percent_of_its_gap": 83, "steps": [{"from_charge": 0, "to_charge": 1, "G₀W₀'s_level_with_the_atoms_held_eV": 3.92, "r²SCAN's_relaxation_energy_eV": 0.67, "change_in_a_larger_supercell_eV": -0.04}]}, "(0/−1)": {"r²SCAN's_level_as_percent_of_HSE06's_gap": 89, "G₀W₀'s_level_above_its_valence_band_eV": 4.75, "as_percent_of_its_gap": 86, "steps": [{"from_charge": 0, "to_charge": -1, "G₀W₀'s_level_with_the_atoms_held_eV": 5.33, "r²SCAN's_relaxation_energy_eV": 0.63, "change_in_a_larger_supercell_eV": 0.05}]}, "(−1/−2)": {"r²SCAN's_level_as_percent_of_HSE06's_gap": 95, "G₀W₀'s_level_above_its_valence_band_eV": 5.15, "as_percent_of_its_gap": 94, "steps": [{"from_charge": -2, "to_charge": -1, "G₀W₀'s_level_with_the_atoms_held_eV": 4.62, "r²SCAN's_relaxation_energy_eV": 0.48, "change_in_a_larger_supercell_eV": 0.04}]}}}}, "HSE06": {"method": {"name": "HSE06 supercell at one k-point, with the atoms relaxed from where r²SCAN left them after a search in PBEsol, and also from where the other hybrid did, and corrected for its size, with r²SCAN's changes of energy in a larger supercell of 144 atoms", "program": "Our DFT code, after the semilocal runs in VASP 6.6.1, with our own scripts for the search, the relaxations and the size correction", "known_error": "As it's run here, against 9 measured levels of interstitials (all in Si or Ge), this method was 0.13 eV off on average, or 12% of the gap (28% at worst), where guessing mid-gap is 26% off. Any that it didn't find in the gap (2) count as at its edge. That missed our pass mark, since it lacked over a fifth of the levels. It gave no value for 1 more. The tests of the method as it's run here weren't blind: the calculation, and our rules for which values count, were refined after results on those cases had been seen, though nothing was fitted to them."}, "values": {"host_band_gap_eV": 5.29, "stable_charges": [4, 3, 2, 1, 0, -1, -2], "transition_levels": [{"charges": "+4/+3", "above_valence_band_eV": 2.52, "below_conduction_band_eV": 2.76}, {"charges": "+3/+2", "above_valence_band_eV": 3.22, "below_conduction_band_eV": 2.07}, {"charges": "+2/+1", "above_valence_band_eV": 4.09, "below_conduction_band_eV": 1.2}, {"charges": "+1/0", "above_valence_band_eV": 4.65, "below_conduction_band_eV": 0.63}, {"charges": "0/-1", "above_valence_band_eV": 4.74, "below_conduction_band_eV": 0.55}, {"charges": "-1/-2", "above_valence_band_eV": 5.13, "below_conduction_band_eV": 0.16}], "capture_of_a_carrier": {"charge_before": 4, "captures": "electron", "zero_phonon_line_eV": 2.76, "relaxation_energy_eV": 1.18, "mean_phonon_energy_meV": 72, "huang_rhys_factor": 16.4, "classical_barrier_to_nonradiative_capture_eV": 0.53, "emission_peak_if_radiative_eV": 1.58, "emission_width_at_300_K_eV": 0.73}}}, "DD-RSH-CAM": {"method": {"name": "DD-RSH-CAM supercell at one k-point, with the atoms relaxed from where r²SCAN left them after a search in PBEsol, and corrected for its size, with r²SCAN's changes of energy in a larger supercell of 144 atoms", "program": "Our DFT code, after the semilocal runs in VASP 6.6.1, with our own scripts for the search, the relaxations and the size correction", "known_error": "As it's run here, against 9 measured levels of interstitials (all in Si or Ge), this method was 0.23 eV off on average, or 20% of the gap (54% at worst), and mostly too high, where guessing mid-gap is 26% off. Any that it didn't find in the gap (2) count as at its edge. That missed our pass mark, since it lacked over a fifth of the levels. It gave no value for 1 more. The tests of the method as it's run here weren't blind: the calculation, and our rules for which values count, were refined after results on those cases had been seen, though nothing was fitted to them."}, "values": {"host_band_gap_eV": 6.33, "stable_charges": [4, 3, 2, 1, 0, -1, -2], "transition_levels": [{"charges": "+4/+3", "above_valence_band_eV": 3.15, "below_conduction_band_eV": 3.18}, {"charges": "+3/+2", "above_valence_band_eV": 4.02, "below_conduction_band_eV": 2.31}, {"charges": "+2/+1", "above_valence_band_eV": 4.85, "below_conduction_band_eV": 1.48}, {"charges": "+1/0", "above_valence_band_eV": 5.44, "below_conduction_band_eV": 0.89}, {"charges": "0/-1", "above_valence_band_eV": 5.5, "below_conduction_band_eV": 0.83}, {"charges": "-1/-2", "above_valence_band_eV": 5.88, "below_conduction_band_eV": 0.44}]}}}, "formation_energy_from_the_elements_in_mid_gap": {"about": "The guest comes from its element at 0 K, and any atom that it replaces returns to its own, so no compound limits their chemical potentials. The Fermi level is in the middle of HSE06's gap, and each method has its own lowest charge there. The elements have r²SCAN's structures and magnetic orders in each method, but for weak moments and moves worth under 0.05 eV, and any change that r²SCAN found in a larger supercell is added in each. Unless it's noted otherwise, the r²SCAN and rev-vdW-DF2 values are VASP's, shifted by our DFT code's difference from it on single points in r²SCAN. The HSE06 value comes from the same code and supercells as its levels, with no dispersion forces. The rev-vdW-DF2 value comes from single points in VASP on r²SCAN's structures and spins, at each charge within 0.5 eV of the lowest in r²SCAN. HSE06's and rev-vdW-DF2's formation energies haven't been checked against measurements. HSE06's value rests on elemental Ti, and a hybrid is poorly suited to a metal with partly filled d bands. The shift of VASP's values is 0.21 eV downwards.", "r²SCAN": {"program": "VASP, shifted towards our DFT code", "charge": 3, "energy_eV": -0.95}, "HSE06": {"program": "our DFT code", "charge": 3, "energy_eV": -1.13, "by_charge_with_fermi_level_at_valence_band_top_eV": {"+4": -11.58, "+3": -9.06, "+2": -5.84, "+1": -1.75, "0": 2.9, "−1": 7.64, "−2": 12.78}}, "rev-vdW-DF2": {"program": "VASP, shifted towards our DFT code", "charge": 3, "energy_eV": -0.56}, "agreement": {"on_the_sign": "they agree", "spread_eV": 0.57, "spread_as_percent_of_the_mean_size": 65}}, "explaining_quantities": {"about": "These are for the first supercell, and the charges that came out stable, except those whose energy is only an estimate. Each functional relaxes from the last one's structure, and stops once it's predicted to gain under 8 meV more (16 in r²SCAN, after its first step), so distances may be a few hundredths of an Å off its own minimum, or still the last one's. One k-point can split bonds that should be equal, by as much as 6% for a soft centre in a narrow gap, and so a splitting of that size doesn't show a real distortion. A guest's move off its site may be false too. Orbitals are Kohn–Sham ones at the supercell's one k-point, which misses the band edges, and count from that functional's own valence-band top with no correction for the cell's charge, so they aren't transition levels. The nearest atoms needn't all be bonded.", "host_band_edges_on_r²SCAN's_structure_with_the_mean_potentials_aligned": {"r²SCAN": {"valence_band_top_eV": 0.0, "conduction_band_bottom_eV": 4.15}, "HSE06": {"valence_band_top_eV": -0.7, "conduction_band_bottom_eV": 4.51}}, "host_static_permittivity_in_r²SCAN_principal_values": [16.5, 21.0, 22.8], "r²SCAN": {"moments_and_shares": "within VASP's atomic spheres", "by_charge": {"+4": {"no_atom_moved_in_this_functional": true, "nearest_atoms_Å": {"O": [1.84, 1.88, 1.89, 1.89, 1.97]}, "largest_move_of_a_host_atom_Å": 0.49, "the_cell's_moment_μB": 0, "highest_filled_orbital": {"eV": -0.17, "percent_on_the_guest": 0}, "lowest_empty_orbital": {"eV": 2.74, "percent_on_the_guest": 61}}, "+3": {"nearest_atoms_Å": {"O": [1.93, 1.93, 1.94, 1.99, 2.04]}, "largest_move_of_a_host_atom_Å": 0.41, "the_cell's_moment_μB": 1, "moment_on_the_guest_μB": 0.64, "highest_filled_orbital": {"eV": 1.93, "percent_on_the_guest": 60}, "lowest_empty_orbital": {"eV": 3.3, "percent_on_the_guest": 47}}, "+2": {"nearest_atoms_Å": {"O": [1.92, 1.94, 2.0, 2.03, 2.35]}, "largest_move_of_a_host_atom_Å": 0.29, "the_cell's_moment_μB": 0, "highest_filled_orbital": {"eV": 2.46, "percent_on_the_guest": 58}, "lowest_empty_orbital": {"eV": 3.81, "percent_on_the_guest": 60}}, "+1": {"nearest_atoms_Å": {"O": [2.01, 2.01, 2.03, 2.06, 2.37], "Zr": [2.51]}, "largest_move_of_a_host_atom_Å": 0.28, "the_cell's_moment_μB": 1, "moment_on_the_guest_μB": 0.6, "highest_filled_orbital": {"eV": 3.2, "percent_on_the_guest": 63}, "lowest_empty_orbital": {"eV": 4.13, "percent_on_the_guest": 21}}, "0": {"is_settled": false, "nearest_atoms_Å": {"O": [2.02, 2.02, 2.08, 2.1, 2.27], "Zr": [2.51]}, "largest_move_of_a_host_atom_Å": 0.29, "the_cell's_moment_μB": 0, "highest_filled_orbital": {"eV": 3.42, "percent_on_the_guest": 44}, "lowest_empty_orbital": {"eV": 4.18, "percent_on_the_guest": 14}}, "-1": {"nearest_atoms_Å": {"O": [2.03, 2.07, 2.1, 2.12, 2.17], "Zr": [2.52]}, "largest_move_of_a_host_atom_Å": 0.3, "the_cell's_moment_μB": 1, "moment_on_the_guest_μB": 0.38, "highest_filled_orbital": {"eV": 3.54, "percent_on_the_guest": 32}, "lowest_empty_orbital": {"eV": 4.2, "percent_on_the_guest": 12}}, "-2": {"nearest_atoms_Å": {"O": [2.04, 2.08, 2.1, 2.15, 2.17], "Zr": [2.52]}, "largest_move_of_a_host_atom_Å": 0.31, "the_cell's_moment_μB": 0, "highest_filled_orbital": {"eV": 3.7, "percent_on_the_guest": 24}, "lowest_empty_orbital": {"eV": 4.31, "percent_on_the_guest": 2}}}}, "HSE06": {"moments_and_shares": "Hirshfeld's and Voronoi's, in our DFT code", "by_charge": {"+4": {"nearest_atoms_Å": {"O": [1.81, 1.86, 1.88, 1.88, 1.96]}, "largest_move_of_a_host_atom_Å": 0.5, "the_cell's_moment_μB": 0, "highest_filled_orbital": {"eV": -0.18, "percent_on_the_guest": 0}, "lowest_empty_orbital": {"eV": 4.13, "percent_on_the_guest": 45}}, "+3": {"nearest_atoms_Å": {"O": [1.92, 1.92, 1.93, 1.98, 2.05]}, "largest_move_of_a_host_atom_Å": 0.41, "the_cell's_moment_μB": 1, "moment_on_the_guest_μB": 0.64, "highest_filled_orbital": {"eV": 1.92, "percent_on_the_guest": 55}, "lowest_empty_orbital": {"eV": 4.56, "percent_on_the_guest": 31}}, "+2": {"nearest_atoms_Å": {"O": [1.92, 1.94, 1.99, 2.01, 2.37]}, "largest_move_of_a_host_atom_Å": 0.29, "the_cell's_moment_μB": 0, "highest_filled_orbital": {"eV": 2.73, "percent_on_the_guest": 52}, "lowest_empty_orbital": {"eV": 5.16, "percent_on_the_guest": 32}}, "+1": {"nearest_atoms_Å": {"O": [2.02, 2.02, 2.03, 2.05, 2.4], "Zr": [2.5]}, "largest_move_of_a_host_atom_Å": 0.27, "the_cell's_moment_μB": 1, "moment_on_the_guest_μB": 0.64, "highest_filled_orbital": {"eV": 3.46, "percent_on_the_guest": 57}, "lowest_empty_orbital": {"eV": 5.31, "percent_on_the_guest": 10}}, "0": {"nearest_atoms_Å": {"O": [2.01, 2.02, 2.07, 2.07, 2.33], "Zr": [2.5]}, "largest_move_of_a_host_atom_Å": 0.28, "the_cell's_moment_μB": 0, "highest_filled_orbital": {"eV": 3.9, "percent_on_the_guest": 34}, "lowest_empty_orbital": {"eV": 5.31, "percent_on_the_guest": 9}}, "-1": {"nearest_atoms_Å": {"O": [2.03, 2.06, 2.09, 2.13, 2.18], "Zr": [2.51]}, "largest_move_of_a_host_atom_Å": 0.33, "the_cell's_moment_μB": 1, "moment_on_the_guest_μB": 0.4, "highest_filled_orbital": {"eV": 4.03, "percent_on_the_guest": 26}, "lowest_empty_orbital": {"eV": 5.35, "percent_on_the_guest": 8}}, "-2": {"nearest_atoms_Å": {"O": [2.04, 2.07, 2.12, 2.14, 2.18], "Zr": [2.51]}, "largest_move_of_a_host_atom_Å": 0.34, "the_cell's_moment_μB": 0, "highest_filled_orbital": {"eV": 4.26, "percent_on_the_guest": 20}, "lowest_empty_orbital": {"eV": 5.43, "percent_on_the_guest": 1}}}}, "DD-RSH-CAM": {"moments_and_shares": "Hirshfeld's and Voronoi's, in our DFT code", "by_charge": {"+4": {"nearest_atoms_Å": {"O": [1.8, 1.85, 1.88, 1.89, 1.94]}, "largest_move_of_a_host_atom_Å": 0.5, "the_cell's_moment_μB": 0, "highest_filled_orbital": {"eV": -0.17, "percent_on_the_guest": 0}, "lowest_empty_orbital": {"eV": 5.27, "percent_on_the_guest": 41}}, "+3": {"nearest_atoms_Å": {"O": [1.91, 1.92, 1.94, 1.96, 2.05]}, "largest_move_of_a_host_atom_Å": 0.42, "the_cell's_moment_μB": 1, "moment_on_the_guest_μB": 0.69, "highest_filled_orbital": {"eV": 1.82, "percent_on_the_guest": 56}, "lowest_empty_orbital": {"eV": 5.72, "percent_on_the_guest": 25}}, "+2": {"nearest_atoms_Å": {"O": [1.92, 1.94, 1.97, 2.0]}, "largest_move_of_a_host_atom_Å": 0.29, "the_cell's_moment_μB": 0, "highest_filled_orbital": {"eV": 2.95, "percent_on_the_guest": 53}, "lowest_empty_orbital": {"eV": 6.3, "percent_on_the_guest": 17}}, "+1": {"nearest_atoms_Å": {"O": [2.01, 2.02, 2.02, 2.04, 2.45], "Zr": [2.5]}, "largest_move_of_a_host_atom_Å": 0.27, "the_cell's_moment_μB": 1, "moment_on_the_guest_μB": 0.73, "highest_filled_orbital": {"eV": 3.89, "percent_on_the_guest": 42}, "lowest_empty_orbital": {"eV": 6.39, "percent_on_the_guest": 4}}, "0": {"nearest_atoms_Å": {"O": [2.01, 2.02, 2.07, 2.13, 2.16], "Zr": [2.5]}, "largest_move_of_a_host_atom_Å": 0.29, "the_cell's_moment_μB": 2, "moment_on_the_guest_μB": 0.75, "highest_filled_orbital": {"eV": 4.43, "percent_on_the_guest": 27}, "lowest_empty_orbital": {"eV": 6.29, "percent_on_the_guest": 13}}, "-1": {"nearest_atoms_Å": {"O": [2.02, 2.05, 2.07, 2.13, 2.19], "Zr": [2.51]}, "largest_move_of_a_host_atom_Å": 0.35, "the_cell's_moment_μB": 1, "moment_on_the_guest_μB": 0.41, "highest_filled_orbital": {"eV": 4.46, "percent_on_the_guest": 23}, "lowest_empty_orbital": {"eV": 6.39, "percent_on_the_guest": 6}}, "-2": {"nearest_atoms_Å": {"O": [2.03, 2.07, 2.11, 2.12, 2.18], "Zr": [2.5]}, "largest_move_of_a_host_atom_Å": 0.36, "the_cell's_moment_μB": 0, "highest_filled_orbital": {"eV": 4.71, "percent_on_the_guest": 18}, "lowest_empty_orbital": {"eV": 6.46, "percent_on_the_guest": 1}}}}}, "structure": {"host": {"relaxed_in": "r²SCAN", "relaxed_by": "our DFT code", "cell": {"a": 5.153, "b": 5.225, "c": 5.33, "beta": 99.41}, "sites": [["Zr", "4e", 0.2239, 0.0421, 0.2903], ["O", "4e", 0.0504, 0.7427, 0.5221], ["O", "4e", 0.4311, 0.167, 0.6554]], "starting_structure": "a measured one from the Crystallography Open Database"}, "defect_in_r²SCAN": {"supercell_vectors_Å": [[6.014, -5.225, -5.27], [6.014, 5.225, -5.27], [3.43, 0.0, 10.51]], "the_16_nearest_atoms_from_the_guest_by_charge_Å": {"+4": [["O", 0.93, 1.4, -0.74], ["O", -1.68, 0.83, 0.19], ["O", 0.48, 0.53, 1.75], ["O", 0.32, -1.03, -1.56], ["O", -0.1, -1.78, 0.86], ["Zr", -1.62, -0.6, 1.98], ["Zr", 2.37, -0.09, -1.58], ["O", -2.49, -1.57, 0.08], ["Zr", -0.92, 2.67, -1.07], ["O", -1.48, 1.09, -2.4], ["Zr", -0.96, -2.76, -0.99], ["Zr", 1.72, 2.24, 1.25], ["O", 2.72, -1.49, -0.02], ["O", -0.05, 3.19, 0.88], ["O", 3.23, 1.02, 0.19], ["Zr", -3.13, -0.1, -1.45]], "+3": [["O", 0.3, -0.97, -1.63], ["O", 0.45, 0.63, 1.76], ["O", 0.88, 1.56, -0.76], ["O", -0.13, -1.78, 0.88], ["O", -1.76, 1.02, 0.15], ["Zr", -1.59, -0.43, 1.9], ["Zr", 2.29, 0.06, -1.61], ["O", -2.47, -1.43, 0.02], ["O", 2.66, -1.37, -0.05], ["Zr", -0.97, -2.67, -1.04], ["Zr", -0.92, 2.75, -1.08], ["O", -1.51, 1.19, -2.45], ["Zr", 1.68, 2.34, 1.21], ["O", 3.19, 1.13, 0.15], ["O", -0.1, 3.3, 0.88], ["Zr", -3.14, 0.04, -1.48]], "+2": [["O", 0.21, -0.77, 1.74], ["O", -0.01, 0.88, -1.73], ["O", -0.42, 1.76, 0.86], ["O", 0.62, -1.73, -0.85], ["O", -2.05, -1.15, 0.09], ["Zr", -1.8, 0.29, 1.73], ["Zr", 1.95, -0.19, -1.67], ["O", 2.32, 1.26, -0.08], ["Zr", -1.23, 2.56, -1.11], ["O", -2.75, 1.34, -0.07], ["Zr", 1.42, -2.47, 1.13], ["O", 2.94, -1.25, 0.1], ["Zr", -1.17, -2.81, -1.12], ["O", -1.78, -1.3, -2.53], ["Zr", 1.37, 2.88, 1.14], ["O", 1.98, 1.39, 2.55]], "+1": [["O", 0.1, 0.93, -1.78], ["O", 0.14, -0.82, 1.83], ["O", -0.41, 1.77, 0.9], ["O", 0.64, -1.76, -0.85], ["O", -2.05, -1.18, 0.13], ["Zr", -1.76, 0.27, 1.77], ["Zr", 1.94, -0.19, -1.65], ["O", 2.34, 1.26, -0.06], ["Zr", -1.2, 2.49, -1.05], ["Zr", 1.41, -2.42, 1.14], ["O", -2.79, 1.33, -0.02], ["Zr", -1.16, -2.81, -1.09], ["O", 2.97, -1.25, 0.13], ["O", -1.76, -1.3, -2.5], ["Zr", 1.37, 2.88, 1.17], ["O", 1.98, 1.38, 2.57]], "0, not settled": [["O", 0.27, -1.76, -0.97], ["O", -0.3, -1.02, 1.72], ["O", -0.22, 0.78, -1.91], ["O", -0.8, 1.77, 0.79], ["O", 1.92, 1.18, -0.24], ["Zr", 1.65, -0.31, -1.86], ["Zr", -2.06, 0.14, 1.53], ["Zr", 1.1, -2.45, 0.93], ["O", -2.54, -1.33, -0.02], ["Zr", -1.52, 2.35, -1.22], ["O", 2.77, -1.39, -0.14], ["O", 1.59, 1.24, 2.39], ["Zr", 1.02, 2.79, 0.99], ["O", -3.12, 1.21, -0.22], ["Zr", 3.16, 0.09, 1.37], ["Zr", -1.5, -2.92, -1.24]], "-1": [["O", -0.52, -1.18, 1.57], ["O", -1.04, 1.68, 0.63], ["O", 0.03, -1.81, -1.06], ["O", 1.78, 1.08, -0.44], ["O", -0.42, 0.65, -2.03], ["Zr", 1.44, -0.45, -2.02], ["Zr", -2.27, -0.03, 1.31], ["O", 1.32, 1.07, 2.16], ["Zr", 0.91, -2.55, 0.76], ["Zr", 0.82, 2.69, 0.79], ["O", 2.62, -1.55, -0.34], ["Zr", -1.71, 2.19, -1.39], ["Zr", 2.93, -0.07, 1.18], ["O", -2.88, -1.51, -0.18], ["O", 0.03, 3.28, -1.12], ["Zr", 0.34, -0.47, 3.45]], "-2": [["O", -0.53, -1.2, 1.57], ["O", -1.05, 1.66, 0.69], ["O", 1.78, 1.04, -0.41], ["O", 0.04, -1.86, -1.06], ["O", -0.35, 0.64, -2.05], ["Zr", 1.45, -0.49, -2.01], ["Zr", -2.28, -0.06, 1.29], ["O", 1.32, 1.04, 2.18], ["Zr", 0.91, -2.57, 0.77], ["Zr", 0.81, 2.66, 0.81], ["Zr", -1.71, 2.09, -1.32], ["O", 2.64, -1.58, -0.31], ["Zr", 2.93, -0.11, 1.2], ["O", -2.93, -1.59, -0.14], ["O", 0.03, 3.24, -1.09], ["Zr", 0.32, -0.5, 3.46]]}}}, "notes": {"on all the methods": ["Charges from +4 to −2 were calculated, in a supercell of 72 atoms whose images lie 9.6 Å apart. There, at one mean-value k-point, away from Γ, VASP relaxed 131 defect structures with PBEsol, and then, with r²SCAN, the best at each charge that the defect held. A relaxation stops, often at its first step in the second functional, once it is predicted to gain under 4 meV more in the first or 8 meV in the second (16 after its first step), and that gain is counted. One that runs out of steps may have up to 50 meV left. The size correction (after Kumagai and Oba) uses a static permittivity of 17 to 23 by axis. Of the structures in PBEsol, 84 began from random places, at charges of +4, +3, +2, +1, 0, −1 and −2, and seven of these came to no usable end. Where PBEsol left other forms near the best there, the lowest few were relaxed in r²SCAN too. Last, six in PBEsol began from the best structure of a nearby charge. That stage found no clearly lower state that is counted. Since the first supercell's size can decide between close structures, one more of them, at a charge of −2, was relaxed in r²SCAN in a larger one too. No clearly lower state came of that.", "Only its likeliest places and some random ones were calculated, so a lower one may have been missed.", "A guest that takes a host atom's site, and leaves that atom between the others, can count as this defect too, but the search often misses such forms. The values aren't compared with those of the two as separate defects, which may cost less.", "Only the nearest neighbours are listed, so longer bonds may be left out.", "Every value leaves out spin–orbit coupling, which in r²SCAN hardly changes the host's gap.", "The host was relaxed with its symmetry kept. On a coarser k-mesh that both codes took, VASP's gap with the supercell's PAW files differs from our DFT code's in HSE06 by +0.003 eV (+0.1%), and in DD-RSH-CAM by +0.014 eV (+0.2%).", "DD-RSH-CAM's share of exact exchange comes from the electronic permittivity in r²SCAN, and wasn't made self-consistent. Fitted to the screening in the random-phase approximation on r²SCAN's bands, its inverse range is 1.47 Å⁻¹.", "The search can still miss a lower structure. In 91 settled defects of a random sample, twelve further random starting structures at each charge that they held lowered the least energy at some Fermi level by over 0.1 eV in 11, in r²SCAN's first supercell. The median of those falls was 0.4 eV (17% of the gap), and the largest 1.9 eV. Counting unstable charges too, 27 of 424 states fell by over 0.1 eV. This record's values include no such further random structures.", "To scale any error here, 0.1 eV is 1.9% of this crystal's gap in HSE06. The tests and other runs of ours that the methods' notes cite mostly used earlier builds of the programs."], "on r²SCAN": ["Aligned by the mean electrostatic potential, HSE06's valence-band top lies 0.70 eV below r²SCAN's, and its conduction-band bottom 0.36 eV above r²SCAN's, whose gap is 4.15 eV with the supercell's settings. Unless it is said below, a deep level stays put while those edges move, so its depth changes by that edge's shift.", "With r²SCAN, VASP also relaxed the states that are stable or nearly so in a larger supercell, of 144 atoms whose images lie 12.5 Å apart, and corrected them likewise. That changed their energies by −0.12 eV at +4, −0.02 eV at +3, +0.01 eV at +2, −0.03 eV at +1, −0.07 eV at 0, −0.02 eV at −1 and +0.02 eV at −2. The results include those changes, while the structures and the relaxation that follows a capture are the first cell's. Any other charge takes the change of the nearest one that was repeated. Counting from the valence-band top, the first cell alone gave (+4/+3) at 2.41 eV; (+3/+2) at 3.07 eV; (+2/+1) at 3.97 eV; (+1/0) at 4.49 eV; (0/−1) at 4.58 eV; (−1/−2) at 4.92 eV.", "At a charge of +4, it has 5 O at 1.84 to 1.97 Å. At a charge of +3, with one unpaired electron and 69% of the atoms' spin on one Ti, it has 5 O at 1.93 to 2.04 Å. At a charge of +2, it has 4 O at 1.92 to 2.03 Å. At a charge of +1, with one unpaired electron and 71% of the atoms' spin on one Ti, it has 5 O at 2.01 to 2.37 Å. At a charge of 0, it has 5 O at 2.02 to 2.27 Å.", "From its element at 0 K, whatever else that would form, it costs 0.28 eV less.", "Of that relaxation, 0.33 eV is the correction for the cell's size, mostly for the ions' polarisation beyond it. The motion and its forces are only those within the cell. By the forces that set off that motion, the phonons' mean energy is 65 meV, and so the Huang–Rhys factor is 15. That makes the band 0.60 eV wide at half its height in the cold, and 0.65 eV at 300 K. The two states' parabolas cross 0.72 eV up, which is the classical barrier to capture without light. Any error in HSE06's gap passes into these energies. Stiff modes rule the phonons' mean energy, so the Huang–Rhys factor is a lower bound. This isn't the light of a transition within Ti's own d or f shells, which wasn't calculated. In our tests of an earlier version of this method in GaN, emission peaks were 0.15 to 0.9 eV too low, or 4 to 26% of its gap.", "Where Ti has a partly filled d or f shell, its levels are less sure, since r²SCAN misplaces such a shell. The spin isn't settled, since in the first supercell, with two unpaired electrons the charge of 0 lies only about 0.03 eV higher than with none. That near the conduction-band bottom, and at so high a charge, (−1/−2) may not lie in the gap at all, given the error of the correction for the cell's size.", "O₂ is taken as no richer than at 1000 K and 1 bar, and all else is at 0 K. With the Fermi level less than 2.83 eV above the valence-band top its energy is below zero, so it would form until it had pushed the Fermi level back.", "The size correction reaches 2.3 eV in the first supercell, so the energy at a charge of +4 is less sure. The level (−1/−2) lies inside r²SCAN's own conduction band, and would leave the gap if it moved with that edge to HSE06's. The charge 0 is stable by only 0.09 eV, which is within this method's error, so it may not be stable at all. Its structure at a charge of −1 and −2 isn't described here, and may differ by bonds that are broken or made. HSE06 often makes so wide a gap too narrow, by a few tenths of an eV or, in the widest, by over 2 eV, so levels may lie further from one edge or both than is given, and one just inside the true gap may be missed. The edges' error also passes into the formation energies of charged states, and of those with a shallow or localised carrier.", "The chemical potentials rest on energies at 0 K in r²SCAN, by our DFT code, of the elements, the host and any competing phases, each relaxed within its symmetry and searched for lower magnetic states in small cells. Those phases were picked from lists of known and predicted crystals by earlier calculations and learned potentials' estimates, so one may have been missed. Unmeasured cells that seem to be only the host with a little of the guest weren't counted."], "on HSE06": ["Our DFT code then relaxed the perfect cell and ten of the defect's structures in HSE06, on the same lattice. The perfect cell's atoms moved by up to 0.01 Å, which gained 0.04 eV, and the defect's structures were given the same moves beforehand. The valence-band top and the gap of 5.29 eV are HSE06's by our DFT code for the crystal's own cell, whose atoms were relaxed likewise, but on a k-mesh and with its symmetry kept. That widened the gap by 0.08 eV.", "At each structure's end our DFT code searched for a lower electronic state, with the net spin free. The atoms were held in that search, so it can miss a state that is lower only once they have moved. For the states that count it found none more than 0.03 eV lower.", "At a charge of 0 the defect was also relaxed from the structure and spin that it has in DD-RSH-CAM, which gave no clearly lower state that it holds tightly.", "With r²SCAN, VASP also relaxed the states that are stable or nearly so in a larger supercell, of 144 atoms whose images lie 12.5 Å apart, and corrected them likewise. That changed their energies by −0.12 eV at +4, −0.02 eV at +3, +0.01 eV at +2, −0.03 eV at +1, −0.07 eV at 0, −0.02 eV at −1 and +0.02 eV at −2. HSE06 wasn't run in that cell, and its energies at those charges are given the same changes. Any other charge takes the change of the nearest one that was repeated.", "As the Fermi level rises through the gap, the defect's charge goes from +4 to +3, then +2, then +1, then 0, then −1, then −2. (+4/+3) lies 2.52 eV above the valence-band top and 2.76 eV below the conduction-band bottom. (+3/+2) lies 3.22 eV above the valence-band top and 2.07 eV below the conduction-band bottom. (+2/+1) lies 4.09 eV above the valence-band top and 1.20 eV below the conduction-band bottom. (+1/0) lies 4.65 eV above the valence-band top and 0.63 eV below the conduction-band bottom. (0/−1) lies 4.74 eV above the valence-band top and 0.55 eV below the conduction-band bottom. (−1/−2) lies 5.13 eV above the valence-band top and 0.16 eV below the conduction-band bottom.", "Counting from the valence-band top, the study from r²SCAN's energies, in HSE06's gap of 5.21 eV on r²SCAN's structure, has (+4/+3) at 2.50 eV; (+3/+2) at 3.10 eV; (+2/+1) at 3.93 eV; (+1/0) at 4.45 eV; (0/−1) at 4.63 eV; (−1/−2) at 4.97 eV.", "At a charge of +4, it has 5 O at 1.81 to 1.96 Å. At a charge of +3, with one unpaired electron and 64% of the atoms' spin on one Ti, it has 5 O at 1.92 to 2.05 Å. At a charge of +2, it has 4 O at 1.92 to 2.01 Å. At a charge of +1, with one unpaired electron and 64% of the atoms' spin on one Ti, it has 5 O at 2.02 to 2.40 Å. At a charge of 0, it has 5 O at 2.01 to 2.33 Å.", "The defect's own relaxation in HSE06 gained 0.05 eV at +4, 0.02 eV at +3, 0.01 eV at +2, 0.02 eV at +1, 0.04 eV at 0, 0.04 eV at −1 and 0.03 eV at −2.", "At a charge of +4 the defect can capture an electron from the conduction-band bottom, which frees 2.76 eV. The atoms then move, by 2.3 amu^½ Å in mass-weighted distance, and give 1.18 eV to phonons, so the emission peaks at 1.58 eV. Of that relaxation, 0.31 eV is the correction for the cell's size, mostly for the ions' polarisation beyond it. The motion and its forces are only those within the cell. By the forces that set off that motion, the phonons' mean energy is 72 meV, and so the Huang–Rhys factor is 16. That makes the band 0.69 eV wide at half its height in the cold, and 0.73 eV at 300 K. The two states' parabolas cross 0.53 eV up, which is the classical barrier to capture without light. Any error in HSE06's gap passes into these energies. Stiff modes rule the phonons' mean energy, so the Huang–Rhys factor is a lower bound. This isn't the light of a transition within Ti's own d or f shells, which wasn't calculated. This hybrid's light, as it's calculated here, wasn't checked against measurement.", "Where Ti has a partly filled d or f shell, its levels are less sure, since its starting structures and spins come from semilocal functionals, and a hybrid too can misplace such a shell. That near the conduction-band bottom, and at so high a charge, (−1/−2) may not lie in the gap at all, given the error of the correction for the cell's size.", "The charge 0 is stable by only 0.04 eV, which is within this method's error, so it may not be stable at all. HSE06 often makes so wide a gap too narrow, by a few tenths of an eV or, in the widest, by over 2 eV, so levels may lie further from one edge or both than is given, and one just inside the true gap may be missed."], "on DD-RSH-CAM": ["Our DFT code then relaxed the perfect cell and nine of the defect's structures in DD-RSH-CAM, on the same lattice. The perfect cell's atoms moved by up to 0.06 Å, which gained 0.17 eV, and the defect's structures were given the same moves beforehand. The valence-band top and the gap of 6.33 eV are DD-RSH-CAM's by our DFT code for the crystal's own cell, whose atoms were relaxed likewise, but on a k-mesh and with its symmetry kept. That widened the gap by 0.17 eV. DD-RSH-CAM's share of exact exchange falls from 100% at short range to 21% at long range, which is the inverse of the crystal's electronic permittivity, and is half way between at 0.3 Å. Where a band edge is made of d levels whose shell isn't full, DD-RSH-CAM's gap can be far too wide: by 1 to 3 eV in the monoxides from MnO to NiO (Liu et al., 2020, J. Phys.: Condens. Matter 32, 015502). In our tests it is 0.7 eV too wide in TiO₂, whose shell is empty, and in LiCoO₂, whose cobalt has no moment, it is 6.5 eV where HSE06 gives 4.2.", "At each structure's end our DFT code searched for a lower electronic state, with the net spin free. The atoms were held in that search, so it can miss a state that is lower only once they have moved. For the states that count it found none more than 0.03 eV lower.", "With r²SCAN, VASP also relaxed the states that are stable or nearly so in a larger supercell, of 144 atoms whose images lie 12.5 Å apart, and corrected them likewise. That changed their energies by −0.12 eV at +4, −0.02 eV at +3, +0.01 eV at +2, −0.03 eV at +1, −0.07 eV at 0, −0.02 eV at −1 and +0.02 eV at −2. DD-RSH-CAM wasn't run in that cell, and its energies at those charges are given the same changes. Any other charge takes the change of the nearest one that was repeated.", "Counting from the valence-band top, the study from r²SCAN's energies, in HSE06's gap of 5.2 eV, has (+4/+3) at 2.50 eV; (+3/+2) at 3.10 eV; (+2/+1) at 3.93 eV; (+1/0) at 4.45 eV; (0/−1) at 4.63 eV; (−1/−2) at 4.97 eV.", "At a charge of +4, it has 5 O at 1.80 to 1.94 Å. At a charge of +3, with one unpaired electron and 69% of the atoms' spin on one Ti, it has 5 O at 1.91 to 2.05 Å. At a charge of +2, it has 4 O at 1.92 to 2.00 Å. At a charge of +1, with one unpaired electron and 72% of the atoms' spin on one Ti, it has 5 O at 2.01 to 2.45 Å. At a charge of 0, with two unpaired electrons and 52% of the atoms' spin on one Ti and one Zr, it has 5 O at 2.01 to 2.16 Å.", "The defect's own relaxation in DD-RSH-CAM gained 0.19 eV at +4, 0.08 eV at +3, 0.07 eV at +2, 0.07 eV at +1, 0.07 eV at 0, 0.11 eV at −1 and 0.11 eV at −2.", "Of that relaxation, 0.29 eV is the correction for the cell's size, mostly for the ions' polarisation beyond it. The motion and its forces are only those within the cell. By the forces that set off that motion, the phonons' mean energy is 74 meV, and so the Huang–Rhys factor is 17. That makes the band 0.71 eV wide at half its height in the cold, and 0.75 eV at 300 K. The two states' parabolas cross 0.77 eV up, which is the classical barrier to capture without light. Any error in DD-RSH-CAM's gap passes into these energies. Stiff modes rule the phonons' mean energy, so the Huang–Rhys factor is a lower bound. This isn't the light of a transition within Ti's own d or f shells, which wasn't calculated. This hybrid's light, as it's calculated here, wasn't checked against measurement.", "Where Ti has a partly filled d or f shell, its levels are less sure, since its starting structures and spins come from semilocal functionals, and a hybrid too can misplace such a shell.", "The charge 0 is stable by only 0.03 eV, which is within this method's error, so it may not be stable at all."]}, "run_times": ["HSE06 single point, with a search for lower states, in our DFT code (72 atoms): 295 s on 8 vCPUs (AMD EPYC).", "HSE06 relaxation, with a search for lower states, in our DFT code (72 atoms): 188 s on 8 vCPUs (AMD EPYC).", "HSE06 band edges of the host in our DFT code (12 atoms): 12 s on 16 vCPUs (AMD EPYC).", "HSE06 relaxation of the host's own cell in our DFT code (12 atoms): 41 s on 8 vCPUs (AMD EPYC).", "HSE06 band edges of the host in our DFT code (12 atoms): 31 s on 8 vCPUs (Intel Xeon).", "HSE06 relaxation, with a search for lower states, in our DFT code, 10 runs (73 atoms): 16 to 37 s each on one H200.", "DD-RSH-CAM single point, with a search for lower states, in our DFT code, 2 runs (72 to 73 atoms): 439 to 1,087 s each on 8 vCPUs (AMD EPYC, Intel Xeon).", "DD-RSH-CAM relaxation, with a search for lower states, in our DFT code (72 atoms): 479 s on 8 vCPUs (AMD EPYC).", "DD-RSH-CAM band edges of the host in our DFT code (12 atoms): 20 s on 16 vCPUs (AMD EPYC).", "DD-RSH-CAM relaxation of the host's own cell in our DFT code (12 atoms): 230 s on 8 vCPUs (Intel Xeon).", "DD-RSH-CAM band edges of the host in our DFT code (12 atoms): 51 s on 8 vCPUs (AMD EPYC).", "DD-RSH-CAM relaxation, with a search for lower states, in our DFT code, 9 runs (73 atoms): 28 to 57 s each on one H200.", "HSE06 single point, with a search for lower states, in our DFT code (73 atoms): 21 s on one H200.", "HSE06 single point of a reference in our DFT code (2 atoms): 37 s on 8 vCPUs (AMD EPYC).", "r²SCAN single point, with a search for lower states, in our DFT code, 8 runs (72 to 73 atoms): 35 to 188 s each on 8 vCPUs (AMD EPYC, Intel Xeon).", "r²SCAN single point of a reference in our DFT code (2 atoms): 6 s on 8 vCPUs (AMD EPYC).", "G₀W₀ of the host in our DFT code (12 atoms): 22 s on 16 vCPUs (AMD EPYC).", "G₀W₀ of a doped supercell in our DFT code, 4 runs (73 atoms): 51 to 90 s each on 16 vCPUs (AMD EPYC)."]}